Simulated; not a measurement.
{"formula": "MnNbO3", "space_group": "P-1", "property": "quasiparticle band gap", "method": {"name": "G₀W₀ from r²SCAN, without phonons or spin–orbit coupling, but for the values that name the coupling", "program": "VASP 6.6.1", "known_error": "In our tests on 16 magnetic insulators of 3d metals, G₀W₀ from r²SCAN missed the measured gap, mostly an optical one, by 0.35 eV on average and by 1.1 at worst, and was usually too narrow."}, "notes": ["The d orbitals of Mn are filled as in the ground state, but neither r²SCAN nor G₀W₀ has a U.", "VASP gives the quasiparticle levels, in the ground state's magnetic order, and our own scripts extrapolate them in k-points and basis and interpolate them between k-points.", "Coordinates of k are in the reciprocal axes of the conventional cell.", "The remaining notes are on the crystal's structure and ground state.", "r²SCAN+U can choose the wrong magnetic order, or give one to a crystal that really has none."], "values": {"band_gap_eV": 1.64, "gap_type": "indirect", "valence_top_at": "zone-boundary point k = (0, 0, 0.5)", "conduction_bottom_at": "zone-boundary point k = (0, 0.5, 0.5)", "least_direct_gap_eV": 1.83, "least_direct_gap_at": "zone-boundary point k = (0, 0.5, 0)", "numerical_error_eV": 0.07, "band_gap_with_spin_orbit_eV": 1.64, "band_gap_in_r²SCAN_eV": 0.82, "quasiparticle_weight_at_valence_top": 0.73, "quasiparticle_weight_at_conduction_bottom": 0.74}, "structure": {"cell": {"a": 5.137, "b": 5.236, "c": 5.702, "alpha": 66.43, "beta": 64.26, "gamma": 61.34}, "sites": [["Mn", "2i", 0.1391, 0.1501, 0.0726], ["Nb", "2i", 0.3667, 0.3608, 0.4639], ["O", "2i", 0.0463, 0.4727, 0.2626], ["O", "2i", 0.2795, 0.9327, 0.7204], ["O", "2i", 0.4455, 0.7447, 0.2351]], "relaxed_in": "r²SCAN+U (U = 1.7 eV on Mn)", "starting_structure": "a calculated one from the Open Quantum Materials Database"}, "ground_state": {"method": "r²SCAN+U", "program": "our DFT code", "energy_above_hull_meV_per_atom": 43, "band_gap_eV": 0.82, "magnetic_order": "antiferromagnetic"}, "notes_on_the_results": {"notes": ["By their charge within the atoms' spheres, the states at the top are 58% Nb d and 14% O p, and those at the bottom 52% Nb d and 12% O p. In these runs r²SCAN's own gap is 0.82 eV. The electrons' permittivity ε∞, in the RPA on r²SCAN's orbitals, is 6.8 on the finest mesh, and 7.2 on the one before. The quasiparticles' weights Z are 0.73 at the top and 0.74 at the bottom.", "Convergence: meshes of 8 and 12 k-points, with the screening and the empty bands cut off at 100 eV, put the two edge states 1.54 eV apart. Extrapolating the mesh changes that by −0.01 eV, and extrapolating the basis by +0.11 eV. These steps are numerical, and only their sum is G₀W₀'s gap. The basis's effect was found on a coarse mesh, with cutoffs of up to 400 eV, and carried to these states by a fit on their orbitals. The gap's numerical error is about ±0.07 eV, mostly from the basis.", "With spin–orbit coupling and the spins along c, the gap is 1.64 eV. The shifts are those of like states in self-consistent r²SCAN+U, at the edges' k-points and others near them in energy. That run has a U of 4 eV, starts from the collinear filling of the d orbitals, and tries no other.", "The remaining notes are on the crystal's structure and ground state.", "The crystal's relaxation began in space group R-3 with 10 atoms in the primitive cell, and didn't keep that symmetry."]}, "run_times": {"this_property": ["Our DFT code, r²SCAN+U single point with band energies (10 atoms, 7×7×7 k-mesh, bands at 5 k-points, spin-polarised): 24 s on 16 vCPUs (Intel Xeon)."]}}